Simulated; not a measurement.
{"formula": "Sr2MnSn2O8", "space_group": "C2/m", "property": "phonon spectrum", "method": {"name": "harmonic phonons by finite displacements in r²SCAN+U", "program": "The DFT code for the forces and phonopy 4.13 for the interpolation, with our own scripts for the force constants and sums", "known_error": "In our tests of r²SCAN on magnetic insulators, mostly with a U, the highest optical frequency at Γ, without any longitudinal shift, was typically 1% from the measured one and at worst 35% (17 crystals), and the entropy, which lacks the spins' part, up to 22% too low (4)."}, "notes": ["The force constants are from frozen waves at 8 distinct wavevectors, on a superlattice that is at least 10 Å across.", "Its magnetic state has less symmetry than its space group, as has any distortion that comes with it, which can split modes, and where it makes two kinds of one named point, the softer is listed.", "The LO–TO splitting is from Born charges and ε∞ found by perturbation theory with PBEsol+U, on the crystal as relaxed in PBEsol+U, with a U of 3.9 eV on Mn, so the longitudinal modes and the highest frequency are less sure than the rest.", "The optical frequencies at Γ are without the shift of the longitudinal modes.", "The sums over the modes are given whether or not the crystal survives to each temperature, and leave out anharmonicity, thermal expansion and the spins' part.", "An instability between the calculated wavevectors could be missed, as could a weak one to a uniform strain.", "The Debye temperature is that of a Debye spectrum with the same mean frequency, and can lie far from the usual one, which rests on the sound waves.", "The dispersion's lines are in the reciprocal axes of the conventional cell, and run from Γ up to the wave that doubles the primitive cell. A point with * is interpolated, which is least sure for the lowest branches, and can make a real mode imaginary. At ζ = 0 the longitudinal modes have their shift for that direction. The moments make some equivalent directions unlike. Each line is only one of those, and its indices don't say which.", "Wavevectors q are in the reciprocal axes of the conventional cell.", "The values leave out spin–orbit coupling.", "The remaining notes are on the crystal's structure and ground state.", "In our tests on oxides, the gap in r²SCAN with a U missed measured ones by 0.5 eV on average, and was about as often too wide as too narrow.", "r²SCAN+U can choose the wrong magnetic order, or give one to a crystal that really has none."], "structure": {"cell": {"a": 11.774, "b": 6.432, "c": 5.103, "beta": 109.74}, "sites": [["Sr", "4i", 0.2796, 0, 0.8483], ["Mn", "2a", 0, 0, 0], ["Sn", "4h", 0, 0.2589, 0.5], ["O", "4i", 0.094, 0, 0.3918], ["O", "4i", 0.3873, 0, 0.5127], ["O", "8j", 0.0976, 0.2068, 0.9085]], "relaxed_in": "r²SCAN+U (U = 1.7 eV on Mn)", "starting_structure": "a calculated one from the Open Quantum Materials Database"}, "values": {"has_imaginary_modes": false, "highest_frequency_cm-1": 661, "optical_frequencies_at_gamma_cm-1": [113, 127, 133, 140, 144, 158, 169, 196, 198, 234, 243, 244, 279, 283, 313, 336, 346, 380, 388, 424, 424, 430, 441, 459, 501, 503, 518, 527, 537, 547, 560, 564, 581, 594, 608, 628], "highest_longitudinal_frequency_at_gamma_cm-1": 654, "frequencies_at_zone_boundary_cm-1": {"q = (1/2, 1/2, 1/2)": [57, 90, 109, 120, 124, 137, 138, 148, 154, 164, 194, 196, 213, 256, 263, 267, 285, 313, 330, 343, 376, 382, 398, 444, 448, 460, 492, 504, 505, 515, 523, 526, 558, 579, 589, 592, 605, 629, 635], "q = (1, 0, 0)": [60, 62, 102, 113, 114, 137, 138, 143, 165, 170, 192, 205, 234, 235, 243, 274, 279, 310, 343, 347, 378, 403, 416, 425, 432, 441, 453, 481, 519, 521, 529, 545, 559, 569, 577, 586, 609, 632, 661], "q = (1/2, 1/2, 0)": [71, 83, 86, 110, 120, 144, 145, 152, 164, 177, 188, 196, 203, 229, 240, 280, 294, 305, 348, 370, 380, 383, 410, 424, 433, 456, 490, 508, 517, 519, 540, 543, 552, 582, 585, 601, 605, 617, 633], "q = (1, 0, 1/2)": [78, 86, 93, 113, 119, 123, 130, 145, 154, 165, 180, 196, 236, 243, 249, 269, 310, 320, 325, 336, 373, 381, 406, 413, 451, 476, 491, 500, 513, 521, 525, 525, 562, 563, 589, 594, 603, 635, 645], "q = (0, 0, 1/2)": [93, 100, 110, 113, 114, 121, 124, 145, 157, 166, 182, 191, 241, 241, 255, 262, 315, 318, 331, 336, 382, 382, 403, 404, 451, 477, 495, 501, 509, 527, 530, 545, 547, 556, 586, 593, 602, 631, 632]}, "dispersion_cm-1": {"(ζ, 0, 0)": {"ζ = 0": [0, 0, 0, 113, 127, 133, 140, 144, 158, 175, 196, 234, 243, 244, 244, 282, 283, 313, 336, 346, 380, 388, 423, 426, 430, 441, 459, 501, 507, 518, 528, 537, 560, 564, 580, 581, 608, 628, 652], "ζ = 1/2*": [35, 42, 80, 116, 122, 125, 135, 143, 159, 182, 186, 228, 236, 238, 244, 278, 281, 311, 339, 347, 379, 396, 419, 426, 431, 441, 456, 490, 516, 518, 528, 541, 562, 565, 578, 584, 609, 630, 657], "ζ = 1": [60, 62, 102, 113, 114, 137, 138, 143, 165, 170, 192, 205, 234, 235, 243, 274, 279, 310, 343, 347, 378, 403, 416, 425, 432, 441, 453, 481, 519, 521, 529, 545, 559, 569, 577, 586, 609, 632, 661]}, "(0, ζ, 0)": {"ζ = 0": [0, 0, 0, 113, 128, 133, 140, 144, 158, 169, 196, 198, 234, 243, 266, 279, 283, 313, 336, 346, 380, 388, 423, 424, 430, 459, 501, 503, 518, 524, 527, 547, 560, 564, 581, 594, 608, 625, 628], "ζ = 1/2*": [66, 78, 99, 112, 113, 138, 148, 151, 170, 178, 184, 200, 202, 230, 240, 280, 293, 305, 348, 371, 381, 382, 409, 423, 434, 455, 497, 502, 510, 522, 538, 551, 554, 583, 585, 603, 604, 613, 633], "ζ = 1": [60, 62, 102, 113, 114, 137, 138, 143, 165, 170, 192, 205, 234, 235, 243, 274, 279, 310, 343, 347, 378, 403, 416, 425, 432, 441, 453, 481, 519, 521, 529, 545, 559, 569, 577, 586, 609, 632, 661]}, "(0, 0, ζ)": {"ζ = 0": [0, 0, 0, 113, 127, 133, 144, 146, 158, 178, 196, 198, 234, 243, 244, 283, 288, 336, 338, 346, 388, 398, 423, 430, 441, 451, 459, 501, 507, 518, 537, 537, 560, 564, 581, 588, 608, 628, 643], "ζ = 1/4*": [54, 59, 89, 116, 121, 130, 130, 149, 153, 174, 187, 190, 234, 245, 261, 266, 299, 323, 338, 343, 379, 391, 413, 419, 446, 471, 472, 501, 512, 522, 533, 539, 551, 572, 575, 587, 610, 630, 637], "ζ = 1/2": [93, 100, 110, 113, 114, 121, 124, 145, 157, 166, 182, 191, 241, 241, 255, 262, 315, 318, 331, 336, 382, 382, 403, 404, 451, 477, 495, 501, 509, 527, 530, 545, 547, 556, 586, 593, 602, 631, 632]}}, "density_of_states": {"bin_width_cm-1": 40, "percent_of_modes": [0, 3, 8, 11, 8, 4, 7, 4, 6, 6, 5, 6, 8, 8, 8, 8, 0]}, "mean_frequency_cm-1": 350, "mean_frequency_by_element_cm-1": {"Sr": 144, "Mn": 343, "Sn": 205, "O": 438}, "debye_temperature_of_the_mean_frequency_K": 671, "widest_gap_cm-1": 0, "zero_point_energy_meV_per_atom": 65.1, "vibrational_free_energy_meV_per_atom": {"50 K": 65, "100 K": 63, "200 K": 54, "298 K": 38, "600 K": -49, "1000 K": -220}, "vibrational_entropy_J_per_K_mol_atoms": {"50 K": 1.3, "100 K": 4.8, "200 K": 12.6, "298 K": 19.5, "600 K": 34.6, "1000 K": 46.8}, "isochoric_heat_capacity_J_per_K_mol_atoms": {"50 K": 2.9, "100 K": 7.7, "200 K": 15.1, "298 K": 19.2, "600 K": 23.2, "1000 K": 24.3}, "isochoric_specific_heat_at_298_K_J_per_g_K": 0.42, "mean_on_site_force_constant_N_per_m": {"Sr": 126, "Mn": 461, "Sn": 416, "O": 200}, "rms_displacement_along_one_axis_at_298_K_Å": {"Sr": 0.081, "Mn": 0.063, "Sn": 0.065, "O": 0.081}, "rms_displacement_along_one_axis_at_0_K_Å": {"Sr": 0.039, "Mn": 0.035, "Sn": 0.031, "O": 0.055}, "rms_displacement_by_axis_at_298_K_Å": {"Sr": {"a": 0.075, "b": 0.077, "c": 0.09}, "Mn": {"a": 0.067, "b": 0.064, "c": 0.057}, "Sn": {"a": 0.073, "b": 0.058, "c": 0.066}, "O": {"a": 0.082, "b": 0.079, "c": 0.083}}}, "ground_state": {"method": "r²SCAN+U", "program": "dft", "energy_above_hull_meV_per_atom": 26, "magnetic_order": "antiferromagnetic"}, "notes_on_the_results": {"notes": ["The zone's boundary is listed only where a wave doubles the cell. The softest mode there has 47% of its kinetic energy on Sr, 24% on Sn and 21% on O. O moves furthest.", "The spectrum has no gap wider than 6 cm⁻¹.", "The forces are those of its calculated antiferromagnetic order at 0 K."]}, "run_times": {"this_property": ["r²SCAN+U single point, 190 runs (spin-polarised): from 13 s (26 atoms, 48 k-points) to 40 s (52 atoms, 24 k-points) on 16 vCPUs (AMD EPYC), summing to 84 min.", "PBEsol+U single point, 2 runs (26 atoms, spin-polarised): 9 s (30 k-points) and 23 s (120 k-points) on 16 vCPUs (AMD EPYC).", "PBEsol+U relaxation (26 atoms, 30 k-points, spin-polarised, 6 steps): 21 s on 16 vCPUs (AMD EPYC).", "PBEsol+U single point with band energies, 2 runs (26 atoms, 120 k-points, spin-polarised): 36 s (bands at 52 k-points) and 48 s (bands at 106 k-points) on 16 vCPUs (AMD EPYC).", "PBEsol+U DFPT permittivity and Born charges with their ground state (26 atoms, 48 k-points, further k-points of its own for the field's response, spin-polarised): 81 s on 16 vCPUs (AMD EPYC).", "phonopy, phonon spectrum and thermal properties from given force constants (13 atoms): 17 s on 4 vCPUs (Intel Xeon).", "phonopy, phonon density of states from given force constants (13 atoms): 3 s on 4 vCPUs (AMD EPYC).", "phonopy, phonon dispersion from given force constants (13 atoms): 2 s on 4 vCPUs (AMD EPYC).", "Together these used 23 vCPU-hours."]}}